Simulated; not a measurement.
{"formula": "Sc4InS2", "space_group": "Cmcm", "property": "phonon-limited electrical resistivity", "method": {"name": "Harmonic phonons and their coupling to the electrons by linear response in r²SCAN, without spin–orbit coupling, and then the Boltzmann equation, whose result our own script scales to the converged plasma energy", "program": "dft", "known_error": "In our tests it gave 0.35 to 1.6 times the measured resistivities of 37 compounds, and typically 0.85 times."}, "notes": ["The mesh of phonons stands for a supercell 11 Å wide. The electrons' smearing of 0.4 eV, with which the phonons were calculated, can hide a weak charge-density wave. For the sums over the Fermi surface, the phonons and their coupling were interpolated onto a much denser mesh.", "The resistivity that is given without an axis is the inverse of the conductivity's mean over directions, the mean free path is a mean too, and the plasma energy a root mean square.", "Spin fluctuations are left out, and if they are strong here they would add to the resistivity.", "In our tests on 20 superconductors, λ in r²SCAN was typically 1.5 times the value inferred from experiment."], "caution": "Some of these results are doubtful; see the notes after them.", "values": {"resistivity_300K_microohm_cm": 63, "resistivity_by_axis_300K_microohm_cm": {"a": 43, "b": 62, "c": 130}, "resistivity_rise_300K_percent_per_K": 0.37, "resistivity_77K_microohm_cm": 9.6, "resistivity_of_8nm_wire_along_best_of_three_axes_300K_microohm_cm": 53, "current_weighted_mean_free_path_300K_nm": 3.5, "drude_lifetime_300K_fs": 10, "electronic_thermal_conductivity_by_wiedemann_franz_300K_W_per_m_K": 12, "plasma_energy_eV": 2.7, "plasma_energy_by_axis_eV": {"a": 3.4, "b": 2.7, "c": 1.8}, "root_mean_square_fermi_speed_1e6_m_per_s": 0.3, "states_of_both_spins_at_fermi_level_per_eV_per_atom": 0.65, "electron_phonon_coupling_lambda": 0.37, "transport_electron_phonon_coupling": 0.41, "phonon_energy_below_which_half_of_the_transport_coupling_lies_meV": 18, "phonon_energy_below_which_half_of_the_resistivity_at_77K_lies_meV": 12}, "structure": {"cell": {"a": 3.689, "b": 12.37, "c": 12.638}, "sites": [["Sc", "4a", 0, 0, 0], ["Sc", "4c", 0, 0.4189, 0.25], ["Sc", "8f", 0, 0.2631, 0.6165], ["In", "4c", 0, 0.1044, 0.25], ["S", "8f", 0, 0.3659, 0.0563]], "relaxed_in": "r²SCAN", "starting_structure": "a guess, made by putting other elements into another crystal's structure, and relaxing or resizing it with learned potentials"}, "ground_state": {"method": "r²SCAN", "program": "dft", "energy_above_hull_meV_per_atom": 6, "magnetic_order": "none"}, "notes_on_the_results": {"notes": ["In μΩ cm, the resistivity is 1207 times the transport coupling, λ_tr, over the square of the plasma energy in eV, times 0.95 for how fully 300 K excites the phonons, and times 0.99 for the rest: the current favours the states that scatter least, and the bands change within kT of the Fermi level. The rise with temperature and the value at 77 K are by Ziman's formula, which at 77 K lay 10 to 80% above the full Boltzmann equation in our tests.", "The wire is a square one along a, the best of three directions at right angles, whose walls scatter every electron diffusely. Wires in other directions may differ: in our two tests on cubic metals, they gave up to 7% more in NiAl, and about twice as much in ReO₃.", "The mean free path isn't scaled to the converged plasma energy, and its convergence with the mesh for the Fermi surface wasn't checked. With an eighth of the points on the mesh for the Fermi surface, the resistivity comes out within 1%, and the wire's differs by 1%. The full mesh's density of states is within 3% of the converged one. The phonons' own mesh wasn't refined. The phonons were calculated directly at none of the wavevectors that would double the primitive cell, so an instability there could be missed."]}, "run_times": {"this_property": ["r²SCAN single point (14 atoms, 40 k-points): 12 s on 4 vCPUs (AMD EPYC).", "r²SCAN single point (14 atoms, 324 k-points): 13 s on 16 vCPUs (AMD EPYC).", "r²SCAN relaxation (14 atoms, 180 k-points, 2 steps): 12 s on 16 vCPUs (AMD EPYC).", "r²SCAN DFPT electron–phonon coupling with its ground state, Boltzmann resistivity and Eliashberg equations (14 atoms, 135 k-points, 5-point q-mesh, 2,560-point fine k- and q-mesh): 80 min on 60 vCPUs (Intel Xeon).", "Together these used 80 vCPU-hours."]}}